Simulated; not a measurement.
{"material": "amorphous SiO₂/largely crystalline HfO₂ with an oxide layer of 50% Eu and 50% Nb", "family": "dipole layers between amorphous silica and largely crystalline hafnia", "design": {"dopant": "Eu", "codopant": "Nb", "share": 50}, "added_cations_1e14_per_cm2": {"Eu": 3.63, "Nb": 3.63}, "method": "Learned potentials made this structure. NEP89 quenched the two films, and PET-MAD relaxed them, and then, with every mass set to 25 u, melted the middle of the stack at 5000 K, held it at 3200 K for 4.5 ps, cooled it to 1400 K in 9 ps and then to 100 K, and relaxed it. r²SCAN in VASP at 420 eV (PAW, Γ point, dipole correction) then relaxed it for up to 12 steps, towards 0.12 eV/Å. Atoms tagged 0 stayed where the potentials put them, and those tagged 2 moved as one body. A threshold shift is the vacuum step of a blank, which is the same stack with a layer of HfO₂, less this stack's. The learned potential is poor for open 4f shells, so it melted Y in place of Eu, and only the DFT relaxation tells the two apart. There Eu is trivalent, with its 4f electrons held in the core, so their levels are left out of the gap. Our DFT code has no PAW file of Eu, Gd or Yb with 4f in the core, so VASP calculated these cells. The undoped ones are our DFT code's.", "check_against_measurements": "This method missed its check: for six elements, differences between mean shifts were 0.32 V off, where 0.25 was allowed and predicting no change gives 0.44. That supports a large change's direction, and not its size. The other quantities are unchecked. No measured shift was compared for Eu. No measured shift was compared for Nb.", "limits": "There is no silicon channel, gate metal or fixed charge, and the layer was put at the interface by hand. The potentials have no explicit long-range electrostatics. PET-MAD's energies favour large dipoles more than r²SCAN's do, so it probably exaggerates differences between layers. The slab's free faces can set its gap. The melt's height is fixed by an assumed volume for each oxide, which the added thickness mostly repeats.", "note": "This is one small glass. Its step scatters from glass to glass by 0.6 to 1.2 V, depending on the layer, so only the mean of many is a prediction. A state's shares are of its weight inside VASP's PAW spheres, and another division would give other shares.", "zero_of_the_shifts": "The blank only adds HfO₂ to HfO₂, which should shift nothing, yet its vacuum step lies 0.26 ± 0.05 V from that of the stack with no layer, for an unknown cause. So the zero of these shifts is unsure by about that much, and those from the blank were mostly more negative than the measured ones. This layer's mean shift is negative from the blank and positive from the stack with no layer, so the calculation doesn't show which way it moves a threshold.", "threshold_shift_of_all_cells_V": {"mean": -0.213, "standard_error": 0.067, "cells": 127, "mean_from_the_stack_with_no_layer": 0.052}, "r2SCAN": {"vacuum_step_hafnia_less_silica_eV": -1.186, "slab_gap_eV": 2.736, "highest_filled_state_shares": {"O": 0.94, "Si": 0.0, "Hf": 0.04, "Eu": 0.02, "Nb": 0.01}, "lowest_empty_state_shares": {"O": 0.16, "Si": 0.0, "Hf": 0.06, "Eu": 0.0, "Nb": 0.77}, "threshold_shift_V": -0.437, "largest_force_left_eV_per_angstrom": 0.076, "dopants": {"Eu": {"effective_coordination_number": 5.43, "oxygen_bond_angstrom": 2.314, "share_of_its_oxygens_on_Si": 0.36, "share_of_its_oxygens_on_Hf": 0.73}, "Nb": {"effective_coordination_number": 5.08, "oxygen_bond_angstrom": 1.98, "share_of_its_oxygens_on_Si": 0.35, "share_of_its_oxygens_on_Hf": 0.65}}, "Si_O_Si_bridges": 40, "oxygens_on_one_Si": 16, "O_O_bonds": 0}, "structure_from_the_learned_potentials": {"cell_angstrom": [10.5, 10.5, 29.0], "elements": "O Si O Si O O O Si Si Si Si O O O O O O O Si O O O O O O O O Si Si O O O Si Si Si Si O O O O O Si O Si Si O O Si O O O Si Si Si O O Si O O O O O O O O O O Si Si O O Si O O O O Hf O Hf O Hf O O O O O O O Hf O O O O Hf O Hf Hf Hf Hf Hf O O O O O O O O Hf Hf O O O O O O O O Hf Hf O O Hf O Hf O O Hf O Hf O Hf O O Hf O Hf O Hf Hf O Hf O O O Eu O O Nb O O O O O O Eu Eu O Nb O Nb O O O O Eu Nb O", "tags": "111000110111011110001100110111010010110011110001111000000001000001000001122112111111121221121221221122221211112111222112122222222112112122121122111111111111111111111111", "positions_angstrom": [[10.192, 3.119, 17.446], [2.71, 1.074, 14.38], [5.57, 4.054, 11.462], [8.991, 2.382, 6.149], [5.299, 9.043, 7.048], [9.316, 6.219, 5.063], [6.546, 0.7, 12.818], [8.846, 2.298, 17.878], [4.609, 7.704, 7.631], [1.941, 3.533, 10.842], [5.918, 4.256, 9.893], [2.065, 10.277, 10.321], [9.418, 9.768, 7.41], [6.443, 4.802, 17.518], [7.034, 5.34, 9.459], [0.434, 6.16, 11.867], [4.491, 4.926, 9.343], [3.86, 3.095, 7.936], [1.38, 1.75, 6.508], [6.755, 5.609, 5.055], [2.93, 4.174, 11.982], [4.763, 7.805, 9.223], [10.026, 8.776, 5.062], [5.055, 3.831, 5.796], [6.44, 2.747, 9.428], [8.498, 0.95, 9.84], [8.08, 2.36, 7.503], [4.882, 7.832, 10.821], [9.968, 5.034, 11.191], [10.348, 0.336, 11.574], [10.437, 7.407, 7.26], [7.304, 6.561, 15.415], [5.292, 5.45, 5.729], [2.692, 6.386, 6.08], [2.632, 0.908, 9.281], [8.342, 5.941, 8.689], [3.455, 7.234, 11.374], [9.606, 5.517, 9.635], [0.071, 2.704, 6.421], [8.96, 0.892, 5.444], [1.94, 4.455, 9.505], [1.383, 10.34, 11.83], [0.371, 3.621, 11.237], [9.18, 10.196, 10.651], [9.948, 10.167, 5.912], [8.339, 5.241, 7.248], [8.464, 3.611, 5.23], [7.435, 1.61, 8.791], [9.233, 0.874, 18.638], [4.754, 7.079, 16.061], [4.296, 1.491, 14.441], [4.161, 2.634, 6.414], [5.199, 0.071, 7.563], [8.218, 5.172, 5.629], [0.951, 0.298, 5.91], [2.693, 2.35, 5.742], [10.4, 7.28, 5.63], [2.547, 5.174, 7.173], [3.906, 0.121, 8.541], [9.927, 9.043, 9.723], [8.208, 7.57, 8.529], [5.4, 6.366, 7.096], [3.919, 6.022, 5.046], [6.625, 0.3, 8.27], [1.715, 1.569, 8.071], [2.713, 2.166, 10.36], [4.995, 1.237, 6.437], [9.597, 8.398, 8.26], [3.162, 4.442, 8.501], [3.12, 7.67, 6.974], [1.366, 6.71, 5.228], [6.643, 9.672, 12.384], [8.606, 4.902, 12.032], [1.801, 9.706, 23.95], [1.802, 6.208, 23.954], [2.22, 0.832, 12.827], [6.244, 4.378, 19.381], [1.8, 2.706, 23.951], [6.169, 8.069, 19.54], [1.572, 7.78, 18.581], [4.636, 0.99, 19.52], [9.571, 6.292, 17.814], [0.532, 2.919, 20.228], [6.29, 6.194, 20.268], [6.342, 0.302, 18.211], [4.206, 4.458, 21.941], [6.6, 8.536, 13.622], [9.456, 4.464, 21.94], [2.952, 7.957, 23.526], [5.538, 9.761, 20.369], [0.574, 9.525, 20.29], [9.46, 7.956, 21.941], [2.887, 2.26, 19.604], [2.949, 0.956, 23.523], [6.727, 0.959, 22.137], [9.284, 7.398, 16.072], [0.366, 9.706, 22.421], [5.617, 6.208, 22.425], [2.704, 8.238, 20.175], [10.108, 7.907, 19.339], [9.453, 0.963, 21.938], [1.481, 4.458, 22.136], [9.492, 9.71, 23.889], [9.49, 2.71, 23.89], [6.623, 8.24, 17.61], [9.494, 6.208, 23.896], [8.198, 8.864, 19.412], [2.628, 6.243, 20.495], [1.246, 0.947, 19.666], [2.703, 4.306, 20.228], [6.731, 4.459, 22.135], [4.261, 7.788, 18.956], [1.631, 4.666, 18.436], [10.436, 6.144, 20.267], [4.202, 0.958, 21.94], [7.053, 6.208, 23.954], [4.243, 9.709, 23.898], [5.416, 5.307, 13.723], [5.523, 5.02, 15.799], [8.198, 0.958, 23.522], [4.265, 4.702, 19.06], [4.243, 6.205, 23.894], [8.202, 7.957, 23.525], [1.486, 7.957, 22.135], [2.949, 4.456, 23.525], [7.05, 2.71, 23.952], [6.733, 7.956, 22.136], [5.613, 2.709, 22.424], [7.052, 9.706, 23.951], [5.762, 1.429, 16.232], [5.522, 10.01, 15.722], [5.614, 9.707, 22.426], [9.917, 8.955, 17.535], [8.268, 3.46, 18.964], [0.364, 2.708, 22.422], [7.819, 1.671, 16.765], [8.2, 4.458, 23.524], [1.478, 0.957, 22.134], [0.968, 7.215, 13.431], [0.366, 6.209, 22.425], [5.636, 2.617, 20.249], [10.135, 4.557, 18.992], [4.208, 7.963, 21.944], [4.24, 2.707, 23.893], [1.912, 2.231, 15.137], [2.335, 2.867, 17.072], [0.783, 7.921, 15.578], [1.296, 8.907, 12.569], [0.951, 9.846, 16.266], [4.361, 1.788, 17.54], [8.056, 9.411, 11.564], [10.282, 0.163, 15.34], [9.539, 6.882, 14.123], [2.535, 10.167, 15.238], [5.78, 6.705, 11.593], [7.492, 6.366, 13.091], [3.16, 6.292, 17.72], [2.796, 6.291, 13.699], [8.014, 9.982, 17.799], [6.13, 3.146, 15.162], [6.149, 8.284, 15.649], [2.982, 10.266, 19.805], [8.075, 9.124, 15.975], [3.677, 4.59, 16.363], [1.379, 0.699, 17.718], [5.62, 2.57, 13.071], [4.012, 5.701, 12.419], [5.401, 9.272, 11.365]]}, "structure_after_r2SCAN": {"cell_angstrom": [10.5, 10.5, 29.0], "elements": "O Si O Si O O O Si Si Si Si O O O O O O O Si O O O O O O O O Si Si O O O Si Si Si Si O O O O O Si O Si Si O O Si O O O Si Si Si O O Si O O O O O O O O O O Si Si O O Si O O O O Hf O Hf O Hf O O O O O O O Hf O O O O Hf O Hf Hf Hf Hf Hf O O O O O O O O Hf Hf O O O O O O O O Hf Hf O O Hf O Hf O O Hf O Hf O Hf O O Hf O Hf O Hf Hf O Hf O O O Eu O O Nb O O O O O O Eu Eu O Nb O Nb O O O O Eu Nb O", "tags": "111000110111011110001100110111010010110011110001111000000001000001000001122112111111121221121221221122221211112111222112122222222112112122121122111111111111111111111111", "positions_angstrom": [[10.035, 3.158, 17.239], [2.612, 0.995, 14.252], [5.592, 4.147, 11.409], [8.991, 2.382, 6.149], [5.299, 9.043, 7.048], [9.316, 6.219, 5.063], [6.506, 0.71, 12.753], [8.717, 2.321, 17.712], [4.609, 7.704, 7.631], [1.947, 3.447, 10.829], [5.911, 4.29, 9.843], [1.984, 10.213, 10.225], [9.418, 9.768, 7.41], [6.334, 4.883, 17.379], [7.023, 5.38, 9.445], [0.441, 6.024, 11.853], [4.484, 4.962, 9.312], [3.86, 3.095, 7.936], [1.38, 1.75, 6.508], [6.755, 5.609, 5.055], [2.943, 4.059, 11.979], [4.687, 7.819, 9.207], [10.026, 8.776, 5.062], [5.055, 3.831, 5.796], [6.413, 2.772, 9.39], [8.481, 0.989, 9.831], [8.08, 2.36, 7.503], [4.757, 7.898, 10.793], [9.974, 4.918, 11.152], [10.297, 0.326, 11.552], [10.437, 7.407, 7.26], [7.234, 6.544, 15.268], [5.292, 5.45, 5.729], [2.692, 6.386, 6.08], [2.615, 0.863, 9.256], [8.342, 5.941, 8.689], [3.333, 7.3, 11.339], [9.606, 5.477, 9.618], [0.071, 2.704, 6.421], [8.96, 0.892, 5.444], [1.957, 4.412, 9.521], [1.314, 10.258, 11.735], [0.368, 3.504, 11.179], [9.132, 10.208, 10.617], [9.948, 10.167, 5.912], [8.339, 5.241, 7.248], [8.464, 3.611, 5.23], [7.417, 1.626, 8.78], [9.163, 0.912, 18.464], [4.636, 7.057, 15.87], [4.177, 1.472, 14.381], [4.161, 2.634, 6.414], [5.199, 0.071, 7.563], [8.218, 5.172, 5.629], [0.951, 0.298, 5.91], [2.693, 2.35, 5.742], [10.4, 7.28, 5.63], [2.547, 5.174, 7.173], [3.906, 0.121, 8.541], [9.906, 9.047, 9.721], [8.208, 7.57, 8.529], [5.4, 6.366, 7.096], [3.919, 6.022, 5.046], [6.625, 0.3, 8.27], [1.715, 1.569, 8.071], [2.74, 2.098, 10.344], [4.995, 1.237, 6.437], [9.597, 8.398, 8.26], [3.162, 4.442, 8.501], [3.12, 7.67, 6.974], [1.366, 6.71, 5.228], [6.57, 9.696, 12.28], [8.608, 4.748, 11.97], [1.623, 9.779, 23.688], [1.624, 6.282, 23.693], [2.228, 0.708, 12.689], [6.028, 4.444, 19.205], [1.622, 2.779, 23.689], [6.02, 8.152, 19.32], [1.376, 7.94, 18.371], [4.419, 1.045, 19.323], [9.375, 6.305, 17.629], [0.339, 2.984, 20.004], [6.05, 6.281, 20.043], [6.134, 0.321, 17.994], [4.028, 4.532, 21.679], [6.504, 8.533, 13.466], [9.278, 4.537, 21.678], [2.774, 8.03, 23.264], [5.336, 9.818, 20.133], [0.341, 9.624, 20.069], [9.282, 8.029, 21.68], [2.689, 2.323, 19.398], [2.771, 1.03, 23.261], [6.549, 1.032, 21.876], [9.119, 7.408, 15.906], [0.188, 9.78, 22.159], [5.439, 6.281, 22.163], [2.597, 8.305, 19.918], [9.913, 7.996, 19.187], [9.275, 1.036, 21.676], [1.303, 4.532, 21.874], [9.314, 9.784, 23.627], [9.312, 2.784, 23.629], [6.568, 8.257, 17.412], [9.316, 6.281, 23.635], [8.025, 8.948, 19.256], [2.484, 6.319, 20.182], [1.031, 1.011, 19.465], [2.517, 4.377, 19.97], [6.553, 4.533, 21.873], [4.116, 7.892, 18.681], [1.421, 4.737, 18.218], [10.285, 6.213, 20.044], [4.024, 1.031, 21.679], [6.875, 6.281, 23.692], [4.065, 9.782, 23.637], [5.336, 5.305, 13.633], [5.402, 5.015, 15.678], [8.02, 1.032, 23.261], [4.087, 4.72, 18.82], [4.065, 6.279, 23.632], [8.024, 8.03, 23.263], [1.308, 8.031, 21.873], [2.771, 4.529, 23.263], [6.872, 2.783, 23.69], [6.555, 8.03, 21.875], [5.435, 2.782, 22.163], [6.874, 9.78, 23.69], [5.577, 1.41, 16.093], [5.354, 9.998, 15.563], [5.436, 9.78, 22.164], [9.714, 8.936, 17.35], [8.105, 3.479, 18.762], [0.186, 2.782, 22.16], [7.7, 1.611, 16.62], [8.023, 4.532, 23.262], [1.3, 1.031, 21.872], [0.879, 7.176, 13.371], [0.188, 6.282, 22.163], [5.453, 2.662, 20.016], [9.934, 4.63, 18.776], [4.03, 8.037, 21.682], [4.062, 2.781, 23.631], [1.732, 2.155, 14.895], [2.135, 2.897, 16.853], [0.739, 7.758, 15.524], [1.186, 8.829, 12.462], [0.888, 9.747, 16.17], [4.167, 1.792, 17.36], [7.971, 9.413, 11.458], [10.21, 0.002, 15.151], [9.434, 6.966, 13.958], [2.48, 10.088, 15.117], [5.666, 6.765, 11.52], [7.431, 6.291, 12.924], [2.913, 6.399, 17.413], [2.704, 6.259, 13.662], [7.874, 10.047, 17.554], [6.017, 3.144, 15.088], [6.029, 8.287, 15.445], [2.776, 10.332, 19.621], [7.957, 9.167, 15.723], [3.548, 4.587, 16.14], [1.237, 0.69, 17.538], [5.509, 2.589, 12.964], [3.922, 5.711, 12.345], [5.292, 9.347, 11.288]]}, "run_times": ["melt and quench of 2 cells with the learned potential PET-MAD, 64 runs (168 atoms): 2,501 to 6,194 s each on 4 vCPUs (AMD EPYC, Intel Xeon).", "r²SCAN relaxation in VASP, 128 runs (168 atoms): 1,434 to 18,487 s each on 16 vCPUs (AMD EPYC, Intel Xeon).", "HSE06 single point in VASP, 4 runs (168 atoms): 1,682 to 2,807 s each on 16 vCPUs (AMD EPYC, Intel Xeon)."]}